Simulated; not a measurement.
{"formula": "InSe", "space_group": "P-6m2", "property": "quasiparticle band gap", "method": {"name": "G₀W₀ from r²SCAN, without phonons or spin–orbit coupling, but for the values that name the coupling", "program": "dft", "known_error": "In our tests on 16 semiconductors with heavy atoms, none an oxide, G₀W₀ from r²SCAN missed the measured band gap by 0.2 eV on average without spin–orbit coupling, and by 0.13 with it."}, "notes": ["For the gap with spin–orbit coupling, each band edge is moved as the coupling moves it in r²SCAN.", "The DFT code gives the quasiparticle levels, and our own scripts extrapolate them in plane waves and k-points and interpolate them onto a denser mesh of k-points."], "values": {"band_gap_eV": 1.41, "gap_type": "direct", "valence_top_at": "Γ", "conduction_bottom_at": "Γ", "least_direct_gap_eV": 1.41, "numerical_error_eV": 0.06, "quasiparticle_weight_at_valence_top": 0.77, "quasiparticle_weight_at_conduction_bottom": 0.79, "gap_between_the_same_states_in_r²SCAN_eV": 0.83, "gap_between_the_same_states_with_bare_exchange_eV": 5.7, "band_gap_with_spin_orbit_eV": 1.39, "least_direct_gap_with_spin_orbit_eV": 1.39}, "measured": ["Measured: band gap 1.31 eV (4 K, near-band-edge photoluminescence peak)."], "structure": {"cell": {"a": 4.019, "c": 16.836}, "sites": [["In", "2g", 0, 0, 0.0827], ["In", "2h", "1/3", "2/3", 0.4173], ["Se", "2g", 0, 0, 0.342], ["Se", "2i", "2/3", "1/3", 0.158]], "relaxed_in": "r²SCAN+rVV10", "starting_structure": "a calculated one from the Materials Project"}, "ground_state": {"method": "r²SCAN+rVV10", "program": "dft", "energy_above_hull_meV_per_atom": 0, "band_gap_eV": 0.8, "magnetic_order": "none"}, "notes_on_the_results": {"notes": ["G₀W₀ starts from r²SCAN without rVV10, whose gap on this structure is 0.83 eV.", "On 72 k-points, with the screening and the empty bands cut off at 100 eV, G₀W₀'s gap is an unconverged 1.36 eV. Extrapolating the mesh, from 25 and 72 points, changes that by +0.04 eV. Extrapolating the basis, by runs with harder PAW files and cutoffs of up to 260 eV on a coarser mesh, and by a remainder that is fitted to higher cutoffs in small cells, changes it by +0.01 eV. The numerical error is about ±0.06 eV, mostly from the basis."]}, "run_times": {"this_property": ["G₀W₀@r²SCAN quasiparticle energies with their ground state, 4 runs (8 atoms): from 10 s (4 k-points, 593 bands, 100 eV screening cutoff) to 38 s (25 k-points, 593 bands, 100 eV screening cutoff) on 4 vCPUs (AMD EPYC), summing to 91 s.", "G₀W₀@r²SCAN quasiparticle energies with their ground state, 2 runs (8 atoms): 31 s (4 k-points, 2,316 bands, 260 eV screening cutoff) and 36 s (72 k-points, 593 bands, 100 eV screening cutoff) on 16 vCPUs (AMD EPYC).", "r²SCAN+rVV10 single point with band energies (8 atoms, 128 k-points, bands at 14 k-points): 13 s on 4 vCPUs (Intel Xeon).", "r²SCAN single point, 2 runs (8 atoms): 5 s (72 k-points) and 11 s (243 k-points) on 4 vCPUs (AMD EPYC).", "r²SCAN single point with band energies, 2 runs (8 atoms, 128 k-points): 10 s (bands at 3 k-points) and 23 s (bands at 78 k-points) on 4 vCPUs (AMD EPYC).", "r²SCAN+SOC single point with band energies (8 atoms, 98 k-points, with a search for the band edges over many further k-points): 8 s on 16 vCPUs (AMD EPYC).", "Together these used 30 vCPU-minutes."]}}